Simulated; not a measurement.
{"formula": "MnTe2", "space_group": "Pa-3", "property": "relaxed structure and ground state", "method": {"name": "optB86b-vdW", "program": "VASP 6.6.1", "in_general": "The crystal is relaxed with density functional theory in VASP, a plane-wave PAW code, using optB86b-vdW, a nonlocal van der Waals functional, with spin. DFT starts from a learned potential's guess (PET-MAD or PET-OMat) where that lies near the starting structure, and from the starting structure too where the guess goes far. A few collinear magnetic orders are tried wherever a moment survives, and the relaxation keeps the starting symmetry unless such an order lowers it. All this is at 0 K, for perfectly ordered crystals, without zero-point energy, spin–orbit coupling or a Hubbard U. VASP gives the energies, forces and stresses, and our own optimiser moves the atoms and the cell, with the stress corrected for the finite cutoff.", "caveats": ["This functional's exchange is a GGA's, which makes a magnetic insulator's gap far too narrow, or closes it. In our test rev-vdW-DF2 gave NiCl₂ 1.0 eV, where HSE06 gave 4.2.", "The ground state's runs didn't search the filling of the open d or f shell, so a state of lower energy, perhaps with a gap, may have been missed."]}, "notes": ["This functional's exchange is a GGA's, which makes a magnetic insulator's gap far too narrow, or closes it. In our test rev-vdW-DF2 gave NiCl₂ 1.0 eV, where HSE06 gave 4.2."], "values": {"volume_Å3_per_atom": 23.24, "density_g_per_cm3": 7.39, "formation_energy_eV_per_atom": -0.128, "band_gap_eV": 0.0, "magnetic_order": "antiferromagnetic", "net_spin_moment_μB_per_formula_unit": 0.0, "largest_atomic_spin_moment_μB": 2.94}, "structure": {"cell": {"a": 6.533}, "sites": [["Mn", "4a", 0, 0, 0], ["Te", "8c", 0.3654, 0.3654, 0.3654]], "relaxed_in": "optB86b-vdW", "starting_structure": "a measured one from the Crystallography Open Database", "before_relaxation": {"space_group": "Pa-3", "cell": {"a": 6.943}, "sites": [["Mn", "4a", 0, 0, 0], ["Te", "8c", 0.386, 0.386, 0.386]]}}, "measured": ["Measured at an unlisted temperature: a = 6.943 Å (Elliott, Journal of the American Chemical Society, 1937; COD 1011352). Cells that old were often given in kX units, and so may be 0.2% too short. The relaxed volume is 16.7% smaller. In the measured cell, the relaxed fractional coordinates put every atom within 0.25 Å of its measured place. One Te atom's nearest Te in the measured crystal lies at 2.74 Å, and in the relaxed one those two lie 3.05 Å apart. Either the calculation or the measurement may be at fault, since published coordinates are often much less sure than the cell."], "notes_on_the_results": {"notes": ["Relaxed MnTe₂: space group Pa-3, 12 atoms in the primitive cell, 23.24 Å³ per atom, 7.39 g/cm³", "Neighbours: Mn has 6 Te at 2.69 Å [MnTe₆ octahedron, angles 84 to 96°]. Te has 3 Mn at 2.69 Å and 1 Te at 3.05 Å.", "DFT ends in this structure both from the starting structure and from a learned potential's guess.", "Formation energy: −0.128 eV per atom, from antiferromagnetic γ-Mn (space group I4/mmm, not its usual form) and trigonal Te (space group P3_121).", "Magnetism: antiferromagnetic, with no net moment. Spins are opposed in 2/3 of the Mn–Mn pairs at 4.62 Å and in 1/3 at 6.53 Å. The moments within atomic spheres, whose radii are about 0.4 of each atom's shortest bond and so grow with it, are Mn ±2.94 μB.", "This is the lowest state found from 18 collinear starts. On one structure close to the final one, rougher runs with fewer k-points give the states these energies in meV per Mn, by the share of Mn–Mn pairs that are opposed: this order (2/3 at 4.62 Å and 1/3 at 6.53 Å), −64; 2/3 at 4.62 Å and none at 6.53 Å, −41; half at 4.62 Å and all at 6.53 Å, −13.3; parallel, 0. With each relaxed and with the full k-points, this state lies 28 meV per Mn below parallel spins. The list leaves out further states, from +5.3 up.", "This order strains the crystal by up to 0.3% and shifts atoms by up to 0.02 Å, which is averaged out in the structure above.", "Band gap (optB86b-vdW): none, so it is a metal. The density of states at the Fermi level, averaged over about 0.1 eV, is 0.80 per eV per atom."]}, "run_times": {"this_calculation": ["VASP, optB86b-vdW single point, 25 runs (12 atoms): from 35 s (5×5×5 k-mesh, light settings) to 6.2 min (256 k-points, spin-polarised) on 16 vCPUs, summing to 54 min.", "VASP, optB86b-vdW single point, 19 runs (24 atoms, spin-polarised): from 3.5 min (4×4×4 k-mesh, light settings) to 36 min (64 k-points, light settings) on 32 vCPUs, summing to 2.8 h.", "The learned potential PET-OMat, finite-difference Hessian to precondition DFT's relaxation, 12 runs: from 9 s (12 atoms) to 12 s (24 atoms) on 4 vCPUs (AMD EPYC), summing to 2.1 min.", "VASP, optB86b-vdW relaxation, 9 runs (12 atoms, spin-polarised): from 3.7 min (5×5×5 k-mesh, 3 steps) to 21 min (5×5×5 k-mesh, 6 steps) on 16 vCPUs, summing to 1.8 h.", "VASP, optB86b-vdW relaxation, 3 runs (24 atoms, 48 k-points, spin-polarised): from 31 min (5 steps) to 35 min (6 steps) on 32 vCPUs, summing to 97 min.", "VASP, optB86b-vdW single point with band energies (24 atoms, 100 k-points, bands at 75 k-points, spin-polarised): 46 min on 32 vCPUs (AMD EPYC).", "Together these used 210 vCPU-hours."]}}